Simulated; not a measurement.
{"formula": "PbGeTe2", "space_group": "R-3m", "property": "relaxed structure and formation energy", "method": {"name": "r²SCAN+rVV10", "program": "dft"}, "notes": ["A learned potential took the relaxation's first steps, and DFT finished it. No distortion of lower symmetry was looked for, except any that an order of spins or orbitals brings, so the crystal may be unstable against one.", "The values with spin–orbit coupling rest on a further run, with no atom moved. All the others leave it out. In our tests on four compounds of Pb, formation energies lay 0.12 eV per atom below measured enthalpies on average without the coupling, and 0.03 below with it.", "The hull is built from a list of measured and predicted phases of these elements, in the same method. Most of those were relaxed by a learned potential and then loosely by DFT, which in a few left the potential's cell as it was.", "Without spin–orbit coupling, which lowers free atoms of Tl, Pb, Bi and Po, the cohesive energy is too high.", "The formation energy is relative to fcc Pb, diamond Ge and trigonal Te.", "Its two gaps alone don't show whether spin–orbit coupling has inverted the bands.", "Without spin–orbit coupling, the gap in r²SCAN+rVV10 of a compound of Pb, Bi or Po can be far wider than the real one, as it is in PbTe and Bi₂Te₃.", "With spin–orbit coupling a gap in r²SCAN+rVV10 is usually too narrow, unless the bands are inverted, so it needn't be nearer the real one than the gap without."], "structure": {"cell": {"a": 4.377, "c": 21.758}, "sites": [["Pb", "3a", 0, 0, 0], ["Ge", "3b", 0, 0, 0.5], ["Te", "6c", 0, 0, 0.2415]], "relaxed_in": "r²SCAN+rVV10", "before_relaxation": {"source": "a calculated one from the Alexandria database", "space_group": "R-3m", "cell": {"a": 4.425, "c": 21.961}, "sites": [["Pb", "3a", 0, 0, 0], ["Ge", "3b", 0, 0, 0.5], ["Te", "6c", 0, 0, 0.2411]]}}, "values": {"formation_energy_eV_per_atom": -0.229, "energy_above_hull_meV_per_atom": 50, "cohesive_energy_eV_per_atom": 3.27, "band_gap_eV": 0.72, "gap_is_direct": false, "least_direct_gap_eV": 0.76, "density_g_per_cm3": 7.38, "volume_Å3_per_atom": 30.09, "magnetic_order": "none", "formation_energy_with_spin_orbit_eV_per_atom": -0.184, "band_gap_with_spin_orbit_eV": 0.11, "least_direct_gap_with_spin_orbit_eV": 0.15, "dimensions_of_bonding": 3, "is_polar": false, "nearest_neighbours_Å": {"Ge–Te": 3.01, "Pb–Te": 3.22}, "neighbours": {"Pb": "6 Te at 3.22 Å [PbTe₆ octahedron, angles 86 to 94°]", "Ge": "6 Te at 3.01 Å [GeTe₆ octahedron, angles 87 to 93°]", "Te": "3 Ge at 3.01 Å and 3 Pb at 3.22 Å"}, "lowest_mixture_of_other_formulas": [{"formula": "GeTe", "space_group": "R-3m", "share_of_atoms": 0.5, "formation_energy_eV_per_atom": -0.069, "structure_is_from": "Alexandria"}, {"formula": "PbTe", "space_group": "Fm-3m", "share_of_atoms": 0.5, "formation_energy_eV_per_atom": -0.489, "structure_is_from": "the Materials Project"}], "energy_above_that_mixture_meV_per_atom": 50}, "notes_on_the_results": {"notes": ["Through its 6 Te, Pb shares edges with 6 Pb and 6 Ge, and corners with 6 Ge. Through its 6 Te, Ge shares edges with 6 Pb and 6 Ge, and corners with 6 Pb.", "Another structure of this formula, one from the Materials Project in space group P4/mmm, lies 50 meV per atom above the crystal.", "No moments survive from a start with parallel spins.", "The band gap is indirect, from Γ to the zone-boundary point k = (0, 0.5, 1). The least direct gap lies at the zone-boundary point k = (0, 0.5, 1). Here k is in the reciprocal axes of the conventional cell."], "on_the_method": {"known_error": "On compounds with a large volume per atom in our tests, it missed measured formation enthalpies by 0.06 eV per atom and volumes by 1.7% on average. Its competing phases and elements may have used any of our builds. Put on one zero, their energies agreed within 0.13 meV per atom in nine of ten, but about one magnetic run in fifty ended in another state."}}, "run_times": {"relaxation_and_ground_state": ["The learned potential PET-MAD, first guess at the structure, which DFT may not use (4 atoms): 19 s on 4 vCPUs (AMD EPYC).", "r²SCAN+rVV10 single point, 3 runs (4 atoms): from 5 s (108 k-points) to 8 s (392 k-points) on 4 vCPUs (Intel Xeon), summing to 20 s.", "r²SCAN+rVV10 relaxation (4 atoms, 196 k-points, 5 steps): 13 s on 4 vCPUs (Intel Xeon).", "r²SCAN+rVV10 single point with band energies, 2 runs (4 atoms, 196 k-points): 11 s (bands at 98 k-points) and 11 s (bands at 44 k-points) on 4 vCPUs (Intel Xeon).", "r²SCAN+rVV10+SOC single point with band energies (4 atoms, 108 k-points, bands at 8 k-points): 10 s on 4 vCPUs (Intel Xeon).", "r²SCAN+rVV10+SOC single point with band energies (4 atoms, 108 k-points, with a search for the band edges over many further k-points): 9 s on 16 vCPUs (Intel Xeon).", "Together these used 8.0 vCPU-minutes."]}}